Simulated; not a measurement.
{"material": "HfPd₃ on AlP(001)", "family": "metallic compounds on III–V and II–VI semiconductors", "design": {"semiconductor": "AlP", "face": "(001)", "contact": "HfPd3"}, "name": "HfPd₃ on AlP(001)", "semiconductor": "AlP", "semiconductor_face": "(001)", "contact": "HfPd3", "contact_structure": "relaxed from COD 1523506", "contact_space_group": "P6_3/mmc", "spin": "none, so any magnetic order is left out", "terminating_element": null, "segregated_element": null, "method": "Periodic cells of alternating semiconductor and contact, each with two interfaces and its own orientation of the contact, which takes the strain. The learned potential PET-MAD chose each cell's endings and arrangement. Our DFT code then relaxed all but the semiconductor's middle in r²SCAN (PAW, 480 eV). A barrier joins r²SCAN's Fermi level to the bulk's HSE06 band edges through the electrostatic potential in that middle, with spin–orbit coupling in the valence edge. It and the interface energy are means of the cell's two interfaces. The interface energy is against the bulk semiconductor and the strained contact, whose strain energy is the learned potential's, at the chemical potentials given, which are in the middle of any range that is left free, and against the pure element for any added atoms. That with no reservoir has each cell at the potentials that favour it least, of those that the two crystals allow. A relaxation has settled once its forces are under 0.12 eV/Å and the next step promises under 0.03 eV, or once they are under 0.35 eV/Å and two steps have gained under 0.03 eV.", "check_against_measurements": {"summary": "This method failed its comparison with measurements on such contacts. Against 47 published barriers of cleanly laid contacts on III–V crystals, nearly all pure metals and two on an antimony-covered face, it was 0.30 eV off (root mean square), and 0.19 eV too low on average. The difference between two contacts on one crystal was 0.22 eV off, which is worse than the 0.17 eV of predicting none, though the difference between two semiconductors under one metal did beat that. These compounds, the ordered alloys and interface energies are unchecked. So these values are this method's, and aren't known to be a real contact's.", "properties": {}}, "notes": ["with one cell, the barrier is that of the arrangement found, and another search could give a different one", "every interface is clean and at 0 K; the search lets the outer 3 to 4 Å of each crystal mix, which for a reactive metal can take up most or all of the contact, as that may be only 11 Å thick", "the search is short and can miss the lowest arrangement, and the barriers have no image lowering or band bending", "the k-mesh is shifted to leave out the zone's centre, so states at a band's very edge aren't sampled; a negative barrier means that the Fermi level lies in the band, and its size is rough", "VASP supplied the band edges' small steps from the k-mesh to the true extrema, and the spin–orbit shift"], "electron_barrier_eV": 0.81, "hole_barrier_eV": 1.45, "hse06_band_gap_eV": 2.26, "interface_energy_J_per_m2": 1.28, "interface_energy_with_no_reservoir_J_per_m2": 1.4, "values_are": "means over the cells", "cells_without_a_result": 0, "barrier_standard_error_eV": 0.14, "barrier_standard_error_is": "from the 0.14 eV by which such a contact's cells usually scatter", "chemical_potentials_against_the_elements_eV": {"Al": -0.75, "P": -0.75, "Hf": -1.78, "Pd": -0.59}, "cells": [{"contact_face": "(0001)", "contact_strains_percent": [-2.6, -6.3], "area_angstrom2": 74.9, "formula": "Al44Hf18P44Pd56", "electron_barrier_eV": 0.81, "hole_barrier_eV": 1.45, "interface_energy_J_per_m2": 1.28, "k_mesh": [6, 2, 1], "largest_force_eV_per_angstrom": 0.054, "relaxation_settled": true, "thickest_mixed_layer_angstrom": 0.6, "contact_atoms": 74, "contact_atoms_over_3.6_angstrom_from_the_semiconductors": 48, "structure_from_the_learned_potential": {"lattice_angstrom": [[3.869, 3.869, 0.0], [-11.608, 7.738, 0.0], [-6.234, 3.292, 39.173]], "species": ["Pd", "Pd", "Pd", "Pd", "Pd", "Pd", "Pd", "Pd", "Hf", "Pd", "Hf", "Hf", "Pd", "Hf", "Pd", "Hf", "Hf", "Pd", "Pd", "Pd", "Pd", "Pd", "P", "P", "P", "P", "Pd", "Pd", "Al", "Al", "Al", "Al", "Al", "P", "P", "P", "P", "P", "Al", "Al", "Al", "Al", "Al", "P", "P", "P", "P", "P", "Al", "Al", "Al", "Al", "Al", "P", "P", "P", "P", "P", "Al", "Al", "Al", "Al", "Al", "P", "P", "P", "P", "P", "Al", "Al", "Al", "Al", "Al", "P", "P", "P", "P", "P", "Al", "Al", "Al", "Al", "Al", "P", "P", "P", "P", "P", "Al", "Al", "Al", "Al", "Al", "P", "P", "P", "P", "P", "Al", "Al", "Al", "Al", "Al", "P", "P", "P", "P", "P", "Pd", "Al", "Pd", "Al", "Al", "Al", "Pd", "Hf", "Pd", "Pd", "Pd", "Pd", "Hf", "Pd", "Pd", "Pd", "Hf", "Pd", "Pd", "Pd", "Pd", "Hf", "Pd", "Pd", "Pd", "Pd", "Pd", "Hf", "Pd", "Hf", "Hf", "Hf", "Hf", "Pd", "Pd", "Pd", "Pd", "Pd", "Pd", "Pd", "Pd", "Pd", "Pd", "Pd", "Pd", "Pd", "Pd", "Pd", "Pd", "Pd", "Pd", "Hf", "Hf", "Hf"], "cartesian_positions_angstrom": [[-3.253, 8.435, -14.664], [-2.666, 5.87, -14.596], [2.45, 4.592, -14.381], [-2.045, 3.302, -14.455], [-5.221, 6.473, -14.619], [-7.815, 7.124, -14.407], [-8.466, 9.7, -14.342], [-10.387, 7.741, -14.261], [0.534, 2.585, -14.191], [-0.088, 5.209, -14.266], [-5.792, 9.023, -14.209], [-4.61, 3.898, -14.088], [-3.762, 7.182, -12.335], [3.362, 3.718, -12.083], [-7.317, 8.464, -12.122], [-1.95, 5.09, -12.116], [-6.569, 5.926, -12.195], [-9.87, 9.154, -11.894], [-2.12, 2.355, -11.866], [0.417, 3.751, -11.678], [-9.225, 6.437, -11.776], [-4.678, 3.945, -11.461], [-0.088, 1.843, -10.369], [-3.867, 5.964, -10.312], [-0.09, 5.747, -10.348], [-7.663, 9.764, -10.182], [-3.813, 8.493, -10.034], [-7.541, 7.32, -9.653], [-5.66, 9.748, -8.912], [1.876, 1.929, -8.953], [-2.009, 1.938, -8.952], [-1.962, 5.8, -8.874], [-5.773, 5.753, -8.887], [-1.907, 7.713, -7.495], [-5.788, 7.758, -7.545], [1.911, 3.872, -7.576], [-1.949, 3.847, -7.549], [-9.676, 7.785, -7.507], [-11.637, 7.736, -6.165], [-3.86, 7.737, -6.148], [-7.731, 7.752, -6.153], [-0.005, 3.866, -6.168], [-3.847, 3.863, -6.131], [0.0, 1.935, -4.788], [-7.738, 5.804, -4.788], [-7.738, 9.673, -4.788], [0.0, 5.804, -4.788], [-3.869, 5.804, -4.788], [-5.804, 9.673, -3.42], [-1.935, 5.804, -3.42], [-5.804, 5.804, -3.42], [-9.673, 9.673, -3.42], [-1.935, 1.935, -3.42], [-9.673, 7.738, -2.052], [-5.804, 3.869, -2.052], [-5.804, 7.738, -2.052], [1.935, 3.869, -2.052], [-1.935, 3.869, -2.052], [-3.869, 7.738, -0.684], [0.0, 3.869, -0.684], [-3.869, 3.869, -0.684], [-7.738, 7.738, -0.684], [0.0, 0.0, -0.684], [-7.738, 5.804, 0.684], [0.0, 5.804, 0.684], [-3.869, 5.804, 0.684], [-7.738, 9.673, 0.684], [0.0, 1.935, 0.684], [-1.935, 5.804, 2.052], [-9.673, 9.673, 2.052], [-1.935, 1.935, 2.052], [-5.804, 5.804, 2.052], [-5.804, 9.673, 2.052], [-5.804, 3.869, 3.42], [1.935, 3.869, 3.42], [-1.935, 3.869, 3.42], [-5.804, 7.738, 3.42], [-9.673, 7.738, 3.42], [0.0, 3.869, 4.788], [-7.738, 7.738, 4.788], [0.0, 0.0, 4.788], [-3.869, 3.869, 4.788], [-3.869, 7.738, 4.788], [-0.015, 5.805, 6.168], [-7.747, 9.676, 6.152], [-0.002, 1.936, 6.167], [-3.862, 5.803, 6.159], [-7.723, 5.797, 6.168], [-5.81, 9.66, 7.498], [-1.946, 1.953, 7.519], [1.938, 1.942, 7.528], [-5.778, 5.788, 7.535], [-1.948, 5.806, 7.546], [-9.65, 7.717, 8.866], [1.918, 3.894, 8.892], [-5.795, 7.738, 8.885], [-1.974, 3.871, 8.928], [-5.777, 3.863, 8.94], [0.022, 0.029, 10.194], [-0.022, 3.918, 10.24], [-3.865, 7.797, 10.249], [-7.732, 7.588, 10.249], [-3.867, 3.834, 10.363], [-7.814, 9.611, 11.462], [-0.0, 1.989, 11.584], [-4.048, 5.921, 11.633], [-7.605, 5.748, 11.784], [-0.091, 5.667, 11.849], [-3.53, 3.952, 12.931], [-6.016, 9.161, 12.966], [-11.402, 7.627, 13.012], [-2.161, 6.305, 13.084], [1.958, 1.932, 13.059], [-1.832, 1.765, 13.134], [-8.39, 7.147, 13.634], [-5.654, 5.898, 13.713], [-3.862, 8.032, 14.033], [2.018, 3.918, 15.001], [0.113, 1.95, 15.066], [-5.237, 3.624, 15.24], [-0.614, 4.716, 15.224], [-6.254, 8.131, 15.268], [-3.293, 5.541, 15.317], [-2.554, 2.821, 15.266], [-6.676, 10.852, 15.411], [-8.812, 9.085, 15.372], [-7.204, 5.499, 16.423], [0.564, 3.529, 17.403], [-0.113, 6.143, 17.535], [-1.367, 1.596, 17.482], [-5.177, 7.373, 17.623], [-2.057, 4.257, 17.575], [-8.428, 10.599, 17.575], [-10.363, 8.669, 17.587], [-4.678, 4.853, 17.702], [-2.679, 6.914, 17.719], [-5.788, 9.895, 17.676], [-7.761, 7.875, 17.661], [-3.495, 3.733, 20.024], [1.673, 2.433, 19.983], [-4.763, 8.855, 20.069], [-6.702, 6.906, 19.996], [-1.546, 5.661, 20.0], [-0.254, 0.489, 19.882], [-4.153, 6.297, 20.087], [1.0, 5.022, 19.84], [-9.305, 7.56, 19.971], [-6.07, 4.386, 20.113], [-0.913, 3.108, 19.841], [-7.346, 9.519, 19.947], [-4.576, 4.809, 22.512], [0.578, 3.534, 22.237], [-5.881, 9.964, 22.433], [-7.156, 5.461, 22.442], [-1.987, 4.173, 22.416], [-8.433, 10.629, 22.255], [-0.059, 6.093, 22.433], [-10.386, 8.667, 22.285], [-5.229, 7.378, 22.477], [-2.628, 6.742, 22.447], [-1.357, 1.614, 22.153], [-7.786, 8.038, 22.301]]}, "structure_relaxed_in_r2scan": {"lattice_angstrom": [[3.869, 3.869, 0.0], [-11.608, 7.738, 0.0], [-6.221, 3.309, 39.164]], "species": ["Pd", "Pd", "Pd", "Pd", "Pd", "Pd", "Pd", "Pd", "Hf", "Pd", "Hf", "Hf", "Pd", "Hf", "Pd", "Hf", "Hf", "Pd", "Pd", "Pd", "Pd", "Pd", "P", "P", "P", "P", "Pd", "Pd", "Al", "Al", "Al", "Al", "Al", "P", "P", "P", "P", "P", "Al", "Al", "Al", "Al", "Al", "P", "P", "P", "P", "P", "Al", "Al", "Al", "Al", "Al", "P", "P", "P", "P", "P", "Al", "Al", "Al", "Al", "Al", "P", "P", "P", "P", "P", "Al", "Al", "Al", "Al", "Al", "P", "P", "P", "P", "P", "Al", "Al", "Al", "Al", "Al", "P", "P", "P", "P", "P", "Al", "Al", "Al", "Al", "Al", "P", "P", "P", "P", "P", "Al", "Al", "Al", "Al", "Al", "P", "P", "P", "P", "P", "Pd", "Al", "Pd", "Al", "Al", "Al", "Pd", "Hf", "Pd", "Pd", "Pd", "Pd", "Hf", "Pd", "Pd", "Pd", "Hf", "Pd", "Pd", "Pd", "Pd", "Hf", "Pd", "Pd", "Pd", "Pd", "Pd", "Hf", "Pd", "Hf", "Hf", "Hf", "Hf", "Pd", "Pd", "Pd", "Pd", "Pd", "Pd", "Pd", "Pd", "Pd", "Pd", "Pd", "Pd", "Pd", "Pd", "Pd", "Pd", "Pd", "Pd", "Hf", "Hf", "Hf"], "cartesian_positions_angstrom": [[-3.288, 8.408, -14.626], [-2.69, 5.853, -14.557], [2.431, 4.57, -14.393], [-2.056, 3.262, -14.368], [-5.23, 6.472, -14.578], [-7.838, 7.112, -14.437], [-8.491, 9.674, -14.388], [-10.406, 7.728, -14.309], [0.521, 2.578, -14.242], [-0.101, 5.19, -14.233], [-5.844, 9.028, -14.335], [-4.611, 3.888, -14.215], [-3.766, 7.149, -12.297], [3.369, 3.696, -12.086], [-7.288, 8.442, -12.17], [-1.989, 5.054, -12.089], [-6.551, 5.895, -12.182], [-9.849, 9.147, -11.957], [-2.103, 2.342, -11.698], [0.432, 3.729, -11.69], [-9.205, 6.416, -11.896], [-4.64, 3.913, -11.478], [-0.018, 1.798, -10.376], [-3.945, 5.935, -10.297], [-0.15, 5.71, -10.326], [-7.584, 9.739, -10.198], [-3.824, 8.45, -10.013], [-7.56, 7.287, -9.727], [-5.616, 9.763, -8.896], [1.937, 1.935, -8.959], [-2.014, 1.953, -8.991], [-2.01, 5.782, -8.864], [-5.837, 5.774, -8.853], [-1.928, 7.708, -7.496], [-5.779, 7.774, -7.523], [1.921, 3.888, -7.6], [-1.954, 3.834, -7.548], [-9.662, 7.802, -7.497], [-11.634, 7.742, -6.177], [-3.865, 7.736, -6.139], [-7.722, 7.757, -6.151], [0.004, 3.865, -6.184], [-3.856, 3.858, -6.142], [0.0, 1.935, -4.788], [-7.738, 5.804, -4.788], [-7.738, 9.673, -4.788], [0.0, 5.804, -4.788], [-3.869, 5.804, -4.788], [-5.804, 9.673, -3.42], [-1.935, 5.804, -3.42], [-5.804, 5.804, -3.42], [-9.673, 9.673, -3.42], [-1.935, 1.935, -3.42], [-9.673, 7.738, -2.052], [-5.804, 3.869, -2.052], [-5.804, 7.738, -2.052], [1.935, 3.869, -2.052], [-1.935, 3.869, -2.052], [-3.869, 7.738, -0.684], [0.0, 3.869, -0.684], [-3.869, 3.869, -0.684], [-7.738, 7.738, -0.684], [0.0, 0.0, -0.684], [-7.738, 5.804, 0.684], [0.0, 5.804, 0.684], [-3.869, 5.804, 0.684], [-7.738, 9.673, 0.684], [0.0, 1.935, 0.684], [-1.935, 5.804, 2.052], [-9.673, 9.673, 2.052], [-1.935, 1.935, 2.052], [-5.804, 5.804, 2.052], [-5.804, 9.673, 2.052], [-5.804, 3.869, 3.42], [1.935, 3.869, 3.42], [-1.935, 3.869, 3.42], [-5.804, 7.738, 3.42], [-9.673, 7.738, 3.42], [0.0, 3.869, 4.788], [-7.738, 7.738, 4.788], [0.0, 0.0, 4.788], [-3.869, 3.869, 4.788], [-3.869, 7.738, 4.788], [-0.023, 5.803, 6.168], [-7.751, 9.677, 6.148], [-0.006, 1.937, 6.163], [-3.868, 5.803, 6.157], [-7.724, 5.798, 6.166], [-5.815, 9.663, 7.5], [-1.95, 1.944, 7.523], [1.932, 1.943, 7.532], [-5.782, 5.79, 7.546], [-1.959, 5.802, 7.556], [-9.65, 7.721, 8.866], [1.91, 3.89, 8.896], [-5.805, 7.745, 8.883], [-1.986, 3.858, 8.927], [-5.79, 3.86, 8.944], [0.021, 0.023, 10.194], [-0.037, 3.903, 10.246], [-3.883, 7.808, 10.26], [-7.736, 7.628, 10.256], [-3.883, 3.824, 10.364], [-7.801, 9.628, 11.5], [0.014, 1.976, 11.58], [-4.007, 5.924, 11.611], [-7.601, 5.78, 11.765], [-0.075, 5.607, 11.898], [-3.574, 3.922, 12.871], [-5.977, 9.138, 12.965], [-11.357, 7.669, 13.033], [-2.174, 6.258, 13.105], [1.974, 1.962, 13.069], [-1.812, 1.759, 13.149], [-8.29, 7.021, 13.754], [-5.627, 5.88, 13.678], [-3.793, 7.996, 14.096], [2.062, 3.908, 15.028], [0.143, 1.963, 15.116], [-5.189, 3.608, 15.236], [-0.562, 4.716, 15.176], [-6.186, 8.153, 15.267], [-3.252, 5.508, 15.298], [-2.52, 2.816, 15.241], [-6.722, 10.833, 15.416], [-8.81, 9.046, 15.364], [-7.212, 5.528, 16.416], [0.565, 3.537, 17.427], [-0.122, 6.15, 17.52], [-1.377, 1.609, 17.482], [-5.194, 7.37, 17.637], [-2.052, 4.258, 17.56], [-8.435, 10.591, 17.59], [-10.367, 8.664, 17.605], [-4.68, 4.871, 17.665], [-2.694, 6.947, 17.65], [-5.798, 9.901, 17.673], [-7.754, 7.864, 17.664], [-3.504, 3.745, 19.958], [1.672, 2.431, 19.965], [-4.758, 8.86, 20.015], [-6.704, 6.912, 20.038], [-1.545, 5.669, 19.958], [-0.255, 0.484, 19.9], [-4.155, 6.298, 20.075], [0.996, 5.021, 19.847], [-9.308, 7.562, 19.999], [-6.073, 4.397, 20.079], [-0.91, 3.116, 19.849], [-7.342, 9.523, 19.978], [-4.588, 4.811, 22.473], [0.575, 3.539, 22.238], [-5.883, 9.973, 22.443], [-7.167, 5.461, 22.432], [-2.0, 4.178, 22.362], [-8.44, 10.631, 22.268], [-0.067, 6.099, 22.367], [-10.392, 8.679, 22.294], [-5.235, 7.389, 22.444], [-2.64, 6.75, 22.414], [-1.36, 1.617, 22.207], [-7.791, 8.034, 22.377]]}}], "notes_on_the_results": {"notes": ["the search could add or remove atoms at the chemical potentials given, as if from a reservoir, and the interface energy includes what that gained; had the two crystals been their only source, with pure elements left over, the same cells would give 1.40 J/m², or less if those elements reacted in turn"]}, "run_times": ["structure search with the learned potential PET-MAD (162 atoms): 1,171 s on 16 vCPUs (AMD EPYC).", "r²SCAN relaxation in our DFT code (162 atoms): 508 s on 16 vCPUs (AMD EPYC).", "r²SCAN single point in our DFT code (162 atoms): 981 s on 16 vCPUs (AMD EPYC)."]}